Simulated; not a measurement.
{"formula": "BaTeSe2", "space_group": "Pm", "property": "relaxed structure and formation energy", "method": {"name": "r²SCAN+rVV10", "program": "dft", "known_error": "On compounds with a large volume per atom in our tests, it missed measured formation enthalpies by 0.06 eV per atom and volumes by 1.7% on average. Its competing phases and elements may have used one too. Put on one zero, their energies agreed within 0.13 meV per atom in nine of ten, but about one magnetic run in fifty ended in another state."}, "notes": ["A learned potential took the relaxation's first steps, and DFT finished it. No distortion of lower symmetry was looked for, except any that an order of spins or orbitals brings, so the crystal may be unstable against one.", "The values with spin–orbit coupling rest on a further run, with no atom moved. All the others leave it out.", "The hull is built from a list of measured and predicted phases of these elements, in the same method. Most of those were relaxed by a learned potential and then loosely by DFT, which in a few left the potential's cell as it was.", "The states at the Fermi level are averaged over about 0.1 eV.", "A label such as Se1 counts that element's sites, in the structure's order.", "The formation energy is relative to bcc Ba, trigonal Te and trigonal Se.", "Our list of phases has no other structure of this formula, so none was compared."], "structure": {"cell": {"a": 4.281, "b": 5.394, "c": 5.427, "beta": 90.31}, "sites": [["Ba", "1a", 0, 0, 0], ["Te", "1b", 0.3476, 0.5, 0.5375], ["Se", "1a", 0.5024, 0, 0.5003], ["Se", "1b", 0.5079, 0.5, 0.0059]], "relaxed_in": "r²SCAN+rVV10", "before_relaxation": {"source": "a calculated one from the Alexandria database", "space_group": "Pm", "cell": {"a": 4.384, "b": 5.478, "c": 5.462, "beta": 90.43}, "sites": [["Ba", "1a", 0, 0, 0], ["Te", "1b", 0.3484, 0.5, 0.5436], ["Se", "1a", 0.4959, 0, 0.5006], ["Se", "1b", 0.5109, 0.5, 0.0109]]}}, "values": {"formation_energy_eV_per_atom": -1.226, "energy_above_hull_meV_per_atom": 19, "cohesive_energy_eV_per_atom": 3.76, "band_gap_eV": 0.0, "states_at_fermi_level_per_eV_per_atom": 0.06, "unenhanced_sommerfeld_coefficient_mJ_per_K2_per_mol_of_atoms": 0.14, "density_g_per_cm3": 5.6, "volume_Å3_per_atom": 31.33, "magnetic_order": "none", "formation_energy_with_spin_orbit_eV_per_atom": -1.225, "band_gap_with_spin_orbit_eV": 0.0, "states_at_fermi_level_with_spin_orbit_per_eV_per_atom": 0.04, "dimensions_of_bonding": 3, "is_polar": true, "nearest_neighbours_Å": {"Te–Se": 2.63, "Ba–Se": 3.42}, "neighbours": {"Ba": "8 Se at 3.42 to 3.47 Å and 2 Te at 3.98 Å [2 more Te at 4.24 Å]", "Te": "4 Se (1 at 2.63, 2 at 2.78 and 1 at 2.97 Å) and 2 Ba at 3.98 Å", "Se1": "2 Te at 2.78 Å (151° apart) and 4 Ba at 3.44 to 3.47 Å", "Se2": "2 Te at 2.63 and 2.97 Å (152° apart) and 4 Ba (2 at 3.42 and 2 at 3.46 Å)"}, "lowest_mixture_of_other_formulas": [{"formula": "BaTeSe3", "space_group": "Pnma", "share_of_atoms": 0.625, "formation_energy_eV_per_atom": -1.033, "structure_is_by_analogy": true}, {"formula": "BaSe", "space_group": "Fm-3m", "share_of_atoms": 0.25, "formation_energy_eV_per_atom": -2.395, "structure_is_from": "the Materials Project"}, {"formula": "Te", "share_of_atoms": 0.125}], "energy_above_that_mixture_meV_per_atom": 19}, "notes_on_the_results": {"notes": ["Through its 8 Se, Ba shares faces with 2 Ba, edges with 4 Ba and 8 Te, and corners with 8 Ba. Through its 4 Se, Te shares edges with 8 Ba, and corners with 4 Te (Te–Se–Te 151 to 152°).", "The relaxed crystal is itself among the listed phases, one from Alexandria.", "No moments survive from a start with parallel spins.", "It has no gap, as the valence and conduction bands overlap, by at least 0.28 eV.", "With spin–orbit coupling it has no gap, as the valence and conduction bands overlap by at least 0.07 eV. Without it there is none, as they overlap by at least 0.28 eV. The two overlaps come from different k-points, so a change in them needn't all be the coupling's."]}, "run_times": {"relaxation_and_ground_state": ["The learned potential PET-MAD, first guess at the structure, which DFT may not use (4 atoms): 12 s on 4 vCPUs (AMD EPYC).", "r²SCAN+rVV10 single point, 3 runs (4 atoms): from 17 s (72 k-points, spin-polarised) to 24 s (250 k-points, spin-polarised, light settings) on 4 vCPUs, summing to 61 s.", "r²SCAN+rVV10 relaxation (4 atoms, 300 k-points, 8 steps): 62 s on 4 vCPUs (Intel Xeon Platinum 8375C).", "r²SCAN+rVV10 relaxation (4 atoms, 1,680 k-points, 6 steps): 6 s on one H100 GPU.", "r²SCAN+rVV10 single point with band energies, 3 runs (4 atoms, 350 k-points): from 20 s (bands at 30 k-points) to 52 s (bands at 491 k-points) on 4 vCPUs (Intel Xeon), summing to 1.8 min.", "r²SCAN+rVV10 single point with band energies (4 atoms, 350 k-points, bands at 1,653 k-points): 21 s on 16 vCPUs (AMD EPYC).", "r²SCAN+rVV10 single point with density of states (4 atoms, 1,274 k-points): 2.3 min on 4 vCPUs (AMD EPYC 7R43).", "r²SCAN+rVV10+SOC single point with density of states (4 atoms, 1,274 k-points): 56 s on 16 vCPUs (AMD EPYC).", "r²SCAN+rVV10+SOC single point with band energies (4 atoms, 1,274 k-points, bands at 16 k-points): 1.8 min on 4 vCPUs (AMD EPYC 9R45).", "Together these used 53 vCPU-minutes and 6 s of an H100."]}}